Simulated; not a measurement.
{"fragment": "Al(CH3)3", "formula": "AlC3H9", "covered_by": "Al*, 24 in the cell, or 17.2 a nm²", "face": "Al₃Ta(110)", "about": "Part of a network of reactions for the thermal atomic layer deposition of Al3Ta on itself. The slab was cut from the crystal at rev-vdW-DF2's lattice (a = 3.846, c = 8.550 Å), and is 8.1 Å thick, with its lowest 57% of atoms held and Al outermost. In rev-vdW-DF2 it had the lowest surface energy of 23 endings of 9 low-index faces that aren't polar, each in its smallest cell, at chemical potentials midway between those of the film's equilibria with its two neighbouring solids. In rev-vdW-DF2's tests of this slab with Cl, CO and an adatom, a finer k-mesh than the energies' moved an energy of adsorption by up to 0.01 eV (0.7%), a wider cell (where the site was the same) by 0.01 eV (0.6%), and more held layers by 0.04 eV (2.3%), where the percentages are of those energies' mean size.", "method": "Plane-wave PAW DFT in our DFT code. rev-vdW-DF2 made the structures and vibrations, from starts that learned potentials proposed, and r²SCAN+rVV10, optB88-vdW and RPBE are single points on those structures. optB88-vdW is close kin to rev-vdW-DF2, so their agreement shows little. RPBE has no dispersion, so it binds large fragments too weakly, to the slab and to each other. A star marks what is adsorbed. Energies are electronic, with no zero-point energy unless they say so. PET-MAD ran with D3 dispersion. The slab is Al66Ta18, with its lowest 48 atoms held, in a cell of 1.40 nm² by 27.5 Å, with a dipole correction. Its k-mesh is 2×2 shifted for structures and 3×3 for energies, which are extrapolated from a Gaussian smearing of 0.2 eV. Each energy had a search for lower electronic states. rev-vdW-DF2's also tested for a magnet, and the other methods have spin only where it found one. In a bond or a structure the slab's atoms are marked (s) and the layer's (l), and z is from the slab's highest atom under the layer alone. Atoms count as bonded within 1.22 times the sum of their covalent radii plus 0.1 Å, and hollows of different stacking aren't told apart. Wavenumbers are with the slab held still, so by the reduced mass the stretch of a bond to one of its atoms is too low, by up to about half where that atom is much the lighter. The layer is held still too, so the stretch of a heavy atom's bond to one of its light atoms can be several times too low. The layer serves as the surface. Its atoms stay near their places in the lowest arrangement found in which all touch the slab, and none of the slab's moves by over about 1.8 Å. Each energy is taken against that layer alone. Whatever the equation names is added to the whole layer. Whether such a layer would form, or last at a process's temperature, isn't tested here.", "the_layer_alone_in_rev-vdW-DF2": {"copies_by_their_bonds": {"Al to 1 Al": 12, "Al to 5 Al": 6, "Al to 4 Al and 1 Ta": 6}, "contacts_of_bonding_length_between_copies": {"Al–Al": 72}}, "known_errors": ["Against 9 binding energies of H, O and small molecules on Ru, Rh and Ir, derived from measurements, the mean absolute error was 0.33 eV (29% of the mean size) in rev-vdW-DF2, 0.49 (43%) in r²SCAN+rVV10, 0.33 (29%) in optB88-vdW and 0.29 (25%) in RPBE. In rev-vdW-DF2, all of them were too strong. RPBE's error is mostly that of NH₃ and two alkanes, which it binds too weakly or not at all. In rev-vdW-DF2, 7 differences between them of over 0.2 eV (0.61 on average) were 25% off, and 100% had the right sign. So rev-vdW-DF2 missed our pass mark (0.2 eV and 25%, with differences under 50% off and 85% right in sign). Trends between faces are barely tested. No measured case had a halogen, a precursor or a large ligand, or was on Mo or a compound.", "In all 26 whole reactions that were checked against tabulated enthalpies (of metal halides, carbonyls and RuO₄), all four methods put the way from the gaseous precursor to the film too far uphill, by a mean 1.6 to 1.9 eV a molecule (47% to 57% of the mean size). Their spread doesn't show this error, and how it's shared among the steps is unknown.", "That check is of clean faces. Among spectators only two values were checked, water's binding among O on Ru and CO's barrier to burning among O on Rh (with 0.44 of a layer, against the measured 0.5), and the mean absolute error was 0.18 eV (20% of the mean size) in rev-vdW-DF2, 0.33 (37%) in r²SCAN+rVV10, 0.18 (21%) in optB88-vdW and 0.27 (30%) in RPBE. These are too few for a pass.", "A lower arrangement may exist. A fragment that is no step's reactant has seldom had such a start.", "Of 161 random states and tops on covered faces, a search twice as long from another seed found one lower by over 0.1 eV for 29 (18%), by 1.12 eV at most, and only a higher one for 25. It found one for 1 of the 2 that had none.", "In 14 random cases with no spin in the narrower cells, VASP's r²SCAN+rVV10 gave the saddles' heights over their two ends within 0.008 eV of this program's on average (1.0% of their mean size), and 0.04 eV at worst."], "search": "The learned potential PET-MAD relaxed 112 starts, and then 64 changes to the lowest. The starts brought the free molecule down onto the layer, and as that could bond its centre to the surface, 48 more were docked. Another learned potential relaxed the lowest again, with more starts. DFT relaxed 5 of the proposed structures.", "reaction": "Al(CH3)3(g) → Al(CH3)3*", "its_energy_eV": {"covered": {"rev-vdW-DF2": -0.71, "r²SCAN+rVV10": -0.72, "optB88-vdW": -0.79, "RPBE": 0.03, "range": "0.82 eV, 146% of their mean size (0.08 eV without RPBE)", "signs": "too near zero to tell"}, "clean": {"rev-vdW-DF2": -1.18, "r²SCAN+rVV10": -1.39, "optB88-vdW": -1.12, "RPBE": -0.26}}, "rise_from_the_clean_face_eV": {"rev-vdW-DF2": 0.46, "r²SCAN+rVV10": 0.67, "optB88-vdW": 0.33, "RPBE": 0.29, "range": "0.38 eV, 87% of their mean size (0.34 eV without RPBE)", "signs": "agree"}, "in_rev-vdW-DF2": {"bonded": "Al to 2 Al", "bonded_on_the_clean_face": "Al to 2 Al and 1 Ta; C to 1 Al (×2)", "bonds_to_the_slab_Å": {"Al1–Al(l)": [2.96, 2.97]}, "own_bonds_Å": {"Al1–C2": 1.99, "Al1–C6": 2.0, "Al1–C10": 2.0}, "bader_charge_e": -0.15, "bader_charges_e": {"Al1": 2.14, "C2": -0.7, "C6": -0.71, "C10": -0.71}, "work_function_eV": {"the_layer_alone": 4.35, "with_it": 4.51}, "wavenumbers_cm-1": "29 47 51 86 91 96 115 131 145 155 163 196 487 545 553 563 597 615 670 705 712 1154 1158 1166 1383 1388 1388 1393 1394 1401 2894 2895 2904 2962 2963 2970 2984 2997 2997", "structure_Å": "Al1 0.00 0.00 5.42; C2 -0.01 1.93 5.87; H3 -0.91 2.46 5.50; H4 0.00 2.05 6.97; H5 0.88 2.47 5.49; C6 -1.66 -1.06 5.76; H7 -2.59 -0.47 5.71; H8 -1.56 -1.42 6.80; H9 -1.78 -1.95 5.13; C10 1.68 -1.03 5.76; H11 1.81 -1.92 5.12; H12 2.60 -0.43 5.70; H13 1.58 -1.40 6.80; Al(l) 1.37 0.25 2.80; Al(l) -1.36 0.25 2.80"}, "notes": ["Al(CH3)3* is bound differently on the clean face (Al to 2 Al and 1 Ta; C to 1 Al (×2)), so the two faces' values are of unlike states."], "doubts": ["Some of these results are doubtful; see the notes after them."], "notes_on_the_results": {"doubts": ["In rev-vdW-DF2 2 of 5 starts of Al(CH3)3* on the clean face didn't stay as they were. The lowest of those became Al(CH3)2* + CH3*, 0.03 eV above the given state, which may be short-lived."]}, "run_times": ["a search for a fragment's layers with the learned potential PET-MAD (114 atoms): 2,377 s on 16 vCPUs (AMD EPYC).", "anneals by molecular dynamics, and relaxations with a learned potential, and not DFT (108 atoms): 143 s on one shared H100.", "relaxations with a learned potential, and not DFT, 2 runs (108 to 121 atoms): 1 to 21 s each on one shared H100.", "rev-vdW-DF2 relaxation of a slab in our DFT code, 6 runs (108 to 121 atoms): 69 to 653 s each on 16 vCPUs (AMD EPYC, Intel Xeon).", "rev-vdW-DF2 single point on a slab in our DFT code, with a search for lower electronic states, 4 runs (108 to 121 atoms): 64 to 701 s each on 16 vCPUs (AMD EPYC, Intel Xeon).", "a search for a fragment's poses with the learned potential PET-MAD (121 atoms): 947 s on 16 vCPUs (AMD EPYC).", "r²SCAN+rVV10 single point on a slab in our DFT code, with a search for lower electronic states, 2 runs (108 to 121 atoms): 146 to 166 s each on 16 vCPUs (AMD EPYC).", "optB88-vdW single point on a slab in our DFT code, with a search for lower electronic states, 2 runs (108 to 121 atoms): 74 to 76 s each on 16 vCPUs (AMD EPYC, Intel Xeon).", "RPBE single point on a slab in our DFT code, with a search for lower electronic states, 2 runs (108 to 121 atoms): 57 to 95 s each on 16 vCPUs (AMD EPYC, Intel Xeon).", "rev-vdW-DF2 force constants of an adsorbate by finite differences in our DFT code, 3 runs (121 atoms): 406 to 1,161 s each on 16 vCPUs (AMD EPYC, Intel Xeon)."]}